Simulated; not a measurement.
{"formula": "Na2LiMnF6", "space_group": "P2_1/c", "property": "orbital make-up of the electronic states", "method": {"name": "r²SCAN+U (U = 1.7 eV on Mn), with Löwdin's projections of the states", "program": "our DFT code", "known_error": "In our tests on eleven compounds of Cr to Ni, VASP's U, which acts on other orbitals than our DFT code's, gave the d states 1 to 9 points more of the valence edge, in one made the lowest empty state another band's, and moved the d states' centre up by up to 0.4 eV and the anion's p down by up to 0.6 in the five where those were compared, while another choice of orbitals often changes a share by 10 to 60% of itself."}, "notes": ["Our DFT code projects the states on free atoms' orbitals, made orthogonal by Löwdin's method, and our own script averages over energy, so counts and shares are approximate.", "A shell's centre is the mean energy of the middle 80% of its filled states, over all its element's atoms, and its marks are the means around their 10% and 90% points. Its count includes its share of the bonds, so a formally empty shell has one too.", "What a shell has below the lowest energy that is counted, as in the 2s bands of N, O and F, is left out, so its count can be short.", "Energies are from the valence-band top, and states are counted down to −12 eV. A shell may have gaps between its marks, so its centre is a mean and needn't be a level. Weight in a distant band can pull a mark far out, and the centre too.", "The U lowers the filled states of the shell that it acts on and raises the empty ones, so these figures depend on its size.", "The shares of the highest filled and the lowest empty state are means over any states that are degenerate with them. Those within 0.3 eV can differ, since a flatter band nearby can outweigh that state.", "The rest of the states lies in shells that aren't named, such as most elements' outer s, or in no orbital, as between the atoms. Most metals' empty p shells aren't projected on, so their neighbours' counts and shares take in part of that weight.", "The remaining notes are on the crystal's structure and ground state.", "In our tests on five chlorides and bromides, the gap in r²SCAN with a U was up to 1.5 eV too narrow. We have tested no fluoride, whose gap may be several eV too narrow.", "r²SCAN+U can choose the wrong magnetic order, or give one to a crystal that really has none."], "caution": "The crystal's structure or ground state is in some doubt; see the notes after the results.", "structure": {"cell": {"a": 5.387, "b": 5.475, "c": 9.102, "beta": 124.03}, "sites": [["Na", "4e", 0.2196, 0.0551, 0.7407], ["Li", "2a", 0, 0, 0], ["Mn", "2d", 0.5, 0, 0.5], ["F", "4e", 0.1409, 0.213, 0.4486], ["F", "4e", 0.2618, 0.7202, 0.4451], ["F", "4e", 0.365, 0.0361, 0.2628]], "relaxed_in": "r²SCAN+U (U = 1.7 eV on Mn)", "starting_structure": "a calculated one from the Open Quantum Materials Database"}, "values": {"filled_shells": {"Mn 3d": {"electrons_per_atom": 4.8, "centre_eV": -3.91, "lower_mark_eV": -6.1, "upper_mark_eV": -0.9}, "F 2p": {"electrons_per_atom": 5.7, "centre_eV": -3.77, "lower_mark_eV": -5.5, "upper_mark_eV": -2.5}}, "shares_within_0.3_eV_of_the_valence_band_top_percent": {"Mn 3d": 51, "F 2p": 46, "the rest": 3}, "shares_within_0.3_eV_of_the_conduction_band_bottom_percent": {"Mn 3d": 65, "F 2p": 32, "the rest": 4}, "shares_of_the_highest_filled_state_percent": {"Mn 3d": 49, "F 2p": 48, "the rest": 2}, "shares_of_the_lowest_empty_state_percent": {"Mn 3d": 65, "F 2p": 30, "the rest": 5}, "other_spins_edge_below_the_valence_band_top_eV": 2.43, "other_spins_edge_above_the_conduction_band_bottom_eV": 2.05, "top_and_bottom_have_opposite_spins": false}, "ground_state": {"method": "r²SCAN+U", "program": "our DFT code", "energy_above_hull_meV_per_atom": 12, "magnetic_order": "ferromagnetic", "kind_of_order_is_decided_in_this_method": false}, "notes_on_the_results": {"notes": ["The remaining notes are on the crystal's structure and ground state.", "The magnetic order is undecided, since the lowest states are too close to rank with confidence.", "The gap depends on the order: in r²SCAN+U and on the same k-points, another state, with opposed spins and no net moment, has a gap that is 0.09 eV wider.", "The electrons with a U may settle in several states, and this is the lowest that a search found in this cell."]}, "run_times": {"this_property": ["Our DFT code, r²SCAN+U single point with density of states (20 atoms, 100 k-points, 880-point k-mesh for the density of states, spin-polarised): 72 s on 16 vCPUs (Intel Xeon)."]}}